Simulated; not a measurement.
{"formula": "Bi2Te3", "space_group": "P-3m1", "property": "lattice thermal conductivity", "of": {"temperature_K": 300}, "method": {"name": "the phonons' Boltzmann equation with three-phonon, four-phonon and isotope scattering, and wave-like tunnelling between branches, on forces from r²SCAN+rVV10", "program": "The DFT code, phono3py 4.13 and FourPhonon 1.3, with our own scripts for the force constants", "known_error": "In our test of r²SCAN+rVV10 near 300 K on 14 crystals of layers or chains, and none of molecules, it was typically a factor of 1.4 from the measured value, and mostly too high."}, "notes": ["The conductivity is a mean over directions, for the perfect lattice as it is at 0 K, whether or not that survives to this temperature.", "The force constants were fitted to the forces in 114 randomly displaced supercells, with Born charges found by perturbation theory with r²SCAN.", "Across weak bonds the value is the least sure: in three layered crystals, other random supercells moved it by 11 to 24%, and the ratio of the best direction to the worst by up to 37%.", "The strongest bonds set the cubic forces' share, which says little of a loosely held atom.", "The carriers' medians are weighted by the heat that each mode carries, and that of the free path needn't be the product of the other two. These medians follow whichever modes still carry the heat, so more scattering can raise them.", "The carriers' speed along a direction is only its part that way, and the figures that name no direction are of the mean.", "Branches are counted from the lowest at each wavevector.", "The phonons' mesh has 2,527 wavevectors, and a listed mode's share of the heat is that of all its equivalent wavevectors together. The modes nearest Γ also stand for the longer waves that the mesh misses, so their shares, and those of the lowest frequencies, depend on the mesh.", "Tunnelling between branches is in the conductivity, and is left out of the shares of the heat and of the medians.", "The grains' walls are taken to scatter every phonon. The values by axis within one grain have the bulk crystal's tunnelling.", "An element's sites are numbered in the order in which the structure lists them.", "Wavevectors q are in the reciprocal axes of the conventional cell.", "The vibrations are calculated without spin–orbit coupling, which can shift them with such heavy atoms.", "The remaining notes are on the crystal's structure and ground state.", "The ground state's two gaps alone don't show whether spin–orbit coupling has inverted the bands.", "Without spin–orbit coupling, the gap in r²SCAN+rVV10 of a compound of Pb, Bi or Po can be far wider than the real one, as it is in PbTe and Bi₂Te₃.", "With spin–orbit coupling a gap in r²SCAN+rVV10 is usually too narrow, unless the bands are inverted, so it needn't be nearer the real one than the gap without."], "values": {"conductivity_W_per_m_K": 2.0, "conductivity_by_axis_W_per_m_K": {"a": 2.6, "b": 2.6, "c": 0.7}, "isotopically_pure_conductivity_W_per_m_K": 2.0, "conductivity_in_100_nm_grains_W_per_m_K": 1.3, "conductivity_by_axis_within_one_100_nm_grain_W_per_m_K": {"a": 1.8, "b": 1.8, "c": 0.37}, "frequency_below_which_heat_is_carried_in_100_nm_grains_cm-1": {"50%": 32, "90%": 102}, "percent_of_heat_by_the_lowest_three_branches_in_100_nm_grains": 68, "lattice_thermal_diffusivity_mm2_per_s": 1.7, "isochoric_heat_capacity_MJ_per_m3_K": 1.15, "heat_carriers": {"median_free_path_nm": 34, "median_speed_km_per_s": 1.3, "median_lifetime_ps": 28, "percent_of_heat_capacity_that_carries_half_the_heat": 1.6}, "heat_carriers_along_the_best_direction": {"median_speed_km_per_s": 1.0, "median_lifetime_ps": 26, "percent_of_heat_capacity_that_carries_half_the_heat": 1.3}, "heat_carriers_along_the_worst_direction": {"median_speed_km_per_s": 0.89, "median_lifetime_ps": 83, "percent_of_heat_capacity_that_carries_half_the_heat": 0.12}, "frequency_below_which_heat_is_carried_cm-1": {"50%": 25, "90%": 86}, "percent_of_heat_by_frequency_cm-1": {"0 to 20": 40, "20 to 40": 33, "40 to 60": 11, "60 to 80": 3, "80 to 100": 5, "100 to 120": 4, "over 120": 3}, "percent_of_heat_by_branch": {"1": 23, "2": 26, "3": 29, "4": 3, "5": 3, "6": 2, "7 to 15": 14}, "modes_that_carry_the_most_heat": [{"branch": 3, "at": "q = (1/19, 0, 0)", "equivalent_wavevectors": 6, "frequency_cm-1": 13, "speed_km_per_s": 2.7, "lifetime_ps": 180, "percent_of_heat": 7.3}, {"branch": 2, "at": "q = (1/19, 0, 0)", "equivalent_wavevectors": 6, "frequency_cm-1": 7, "speed_km_per_s": 1.5, "lifetime_ps": 270, "percent_of_heat": 3.1}, {"branch": 3, "at": "q = (1/19, 0, 1/7)", "equivalent_wavevectors": 6, "frequency_cm-1": 15, "speed_km_per_s": 2.4, "lifetime_ps": 110, "percent_of_heat": 3.0}, {"branch": 3, "at": "q = (0, 1/19, 1/7)", "equivalent_wavevectors": 6, "frequency_cm-1": 15, "speed_km_per_s": 2.4, "lifetime_ps": 79, "percent_of_heat": 2.1}, {"branch": 1, "at": "q = (0, 1/19, 1/7)", "equivalent_wavevectors": 6, "frequency_cm-1": 9, "speed_km_per_s": 1.3, "lifetime_ps": 230, "percent_of_heat": 1.9}, {"branch": 2, "at": "q = (0, 1/19, 1/7)", "equivalent_wavevectors": 6, "frequency_cm-1": 9, "speed_km_per_s": 1.4, "lifetime_ps": 190, "percent_of_heat": 1.6}, {"branch": 3, "at": "q = (1/19, 1/19, 1/7)", "equivalent_wavevectors": 12, "frequency_cm-1": 23, "speed_km_per_s": 2.2, "lifetime_ps": 40, "percent_of_heat": 1.5}, {"branch": 2, "at": "q = (1/19, 0, 1/7)", "equivalent_wavevectors": 6, "frequency_cm-1": 9, "speed_km_per_s": 1.4, "lifetime_ps": 160, "percent_of_heat": 1.4}], "heat_capacity_weighted_anharmonic_linewidth_percent_of_frequency": 2.0, "cubic_forces_at_classical_thermal_displacements_percent_of_harmonic": 21, "four_phonon_percent_of_heat_carrying_phonons_scattering": 10, "tunnelling_percent_of_conductivity": 4}, "measured": ["Measured on Bi2Te3 (R-3m): thermal conductivity 2 W/(m K) (bulk).", "Measured on Bi2Te3 (R-3m): thermal conductivity 0.015 W/(cm K) (in the basal plane, 298 K).", "Measured on Bi2Te3 (rhombohedral, R-3m): thermal conductivity 0.7 W/(m K) (along c, approximate value).", "Measured on Bi2Te3 (R-3m): thermal conductivity 3 W/(m K).", "Measured on Bi2Te3 (R-3m): thermal conductivity 1.5 W/(m K) (in the basal plane, 300 K, lattice part).", "Measured on Bi2Te3 (R-3m): thermal conductivity 0.007 W/(cm K) (along c, 298 K).", "Measured on Bi2Te3 (R-3m): thermal conductivity 2 W/(m K) (300 K).", "Measured on Bi2Te3 (R-3m): thermal conductivity 2 W/(m K) (single crystal, 2.3e+19 carriers per cm³, in the basal plane, 300 K, n-type).", "Measured on Bi2Te3 (R-3m): thermal conductivity 1.01 W/(m K) (single crystal, along c, lattice part)."], "structure": {"cell": {"a": 4.376, "c": 10.745}, "sites": [["Bi", "2d", "1/3", "2/3", 0.1907], ["Te", "1a", 0, 0, 0], ["Te", "2d", "1/3", "2/3", 0.6492]], "relaxed_in": "r²SCAN+rVV10", "starting_structure": "a calculated one from the Alexandria database"}, "ground_state": {"method": "r²SCAN+rVV10", "program": "dft", "energy_above_hull_meV_per_atom": 0, "magnetic_order": "none"}, "notes_on_the_results": {"notes": ["The conductivity would be 12% higher without four-phonon scattering, and 2% lower in the relaxation-time approximation.", "Our own correction for the longest sound waves, which phono3py's mesh samples poorly, gives 10% of the conductivity.", "Tunnelling isn't calculated again for the mean values without four-phonon scattering, with one isotope of each element and in grains, but is held at 0.08 W/(m K).", "By the fitted force constants, the lowest optical mode at Γ is 39 cm⁻¹, moving the atoms mostly perpendicular to c, with 71% of its kinetic energy on Bi and 29% on Te (29% on Te2); and the lowest mode of the waves that double the cell, at A, is 12 cm⁻¹, moving the atoms mostly perpendicular to c, with 53% of its kinetic energy on Bi and 47% on Te (31% on Te2 and 16% on Te1). Under 40 cm⁻¹ the fit can be off by tens of cm⁻¹, and can hide a weak instability.", "A separate calculation of its harmonic spectrum, by frozen waves, found no imaginary mode at its own wavevectors.", "The remaining notes are on the crystal's structure and ground state.", "The crystal's relaxation began in space group C2/m with 5 atoms in the primitive cell, and ended within 0.03 Å of the higher symmetry of space group P-3m1."]}, "run_times": {"this_property": ["Drawing of randomly displaced supercells: 1 s on 4 vCPUs (Intel Xeon).", "r²SCAN+rVV10 single point, 68 runs: from 8 s (30 atoms, 2×2×2 k-mesh) to 25 s (30 atoms, 12 k-points) on 16 vCPUs, summing to 16 min.", "r²SCAN+rVV10 single point, 50 runs: from 19 s (20 atoms, 2×2×2 k-mesh) to 37 s (25 atoms, 8 k-points) on 4 vCPUs (AMD EPYC), summing to 24 min.", "r²SCAN DFPT permittivity and Born charges with their ground state (5 atoms, 120 k-points, 676-point k-mesh for the density and further k-points of its own for the field's response): 2.1 min on 16 vCPUs (AMD EPYC).", "phono3py and FourPhonon, phonon Boltzmann transport with three-phonon scattering and randomly sampled four-phonon processes, after a fit of force constants to given forces (5 atoms, 2,527 three-phonon q-points): 3.2 min on 16 vCPUs (AMD EPYC).", "Together these used 7.4 vCPU-hours."]}}